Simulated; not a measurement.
{"material": "amorphous SiO₂/largely crystalline HfO₂ with an oxide layer of Li, at 10.9×10¹⁴ cations/cm²", "family": "thinner and thicker dipole layers between amorphous silica and largely crystalline hafnia", "design": {"dopant": "Li", "codopant": null, "share": 50, "cations": 12}, "added_cations_1e14_per_cm2": {"Li": 10.88}, "method": "Learned potentials made this structure. NEP89 quenched the two films, and PET-MAD relaxed them, and then, with every mass set to 25 u, melted the middle of the stack at 5000 K, held it at 3200 K for 4.5 ps, cooled it to 1400 K in 9 ps and then to 100 K, and relaxed it. r²SCAN at 500 eV (PAW, Γ point, dipole correction) then relaxed it for up to 12 steps, towards 0.12 eV/Å. Atoms tagged 0 stayed where the potentials put them, and those tagged 2 moved as one body. The undoped stacks' and crystalline oxides' values were calculated beforehand in the DFT code, with the same PAW files. A threshold shift is the vacuum step of a blank, which is the same stack with a layer of HfO₂, less this stack's. The blank's layer has as many cations as this one. What HSE06 adds to the blank is taken from a blank with eight. No cell was tested for whether bonds still join the silica to the hafnia.", "check_against_measurements": "At this dose the method failed its check. With La, Al and Y, mean shifts from the blank were 0.37 V off, where predicting no shift gives 0.29, though the three came out in the measured order. From the stack with no layer, which wasn't the check's zero, they were 0.20 V off. The measured values were interpolated or scaled from other doses, and the other elements and quantities are unchecked at this one. No measured shift was compared for Li.", "limits": "There is no silicon channel, gate metal or fixed charge, and the layer was put at the interface by hand. The potentials have no explicit long-range electrostatics. PET-MAD's energies favour large dipoles more than r²SCAN's do, so it probably exaggerates differences between layers. The slab's free faces can set its gap. The melt's height is fixed by an assumed volume for each oxide, which the added thickness mostly repeats.", "note": "This is one small glass. Its step scatters from glass to glass by 0.6 to 1.2 V, depending on the layer, so only the mean of many is a prediction. A state's shares are as the DFT code divides it among the atoms, and another division would give other shares.", "zero_of_the_shifts": "The blank only adds HfO₂ to HfO₂, which should shift nothing, yet its vacuum step lies 0.41 ± 0.05 V from that of the stack with no layer, for an unknown cause. So the zero of these shifts is unsure by about that much, and those from the blank were mostly more negative than the measured ones.", "threshold_shift_of_all_cells_V": {"mean": -1.073, "standard_error": 0.085, "cells": 125, "mean_from_the_stack_with_no_layer": -0.671}, "r2SCAN": {"vacuum_step_hafnia_less_silica_eV": -0.394, "slab_gap_eV": 4.38, "highest_filled_state_shares": {"Si": 0.0, "O": 0.95, "Hf": 0.04, "Li": 0.01}, "lowest_empty_state_shares": {"Si": 0.0, "O": 0.42, "Hf": 0.56, "Li": 0.02}, "threshold_shift_V": -0.345, "largest_force_left_eV_per_angstrom": 0.108, "dopants": {"Li": {"effective_coordination_number": 3.06, "oxygen_bond_angstrom": 1.953, "share_of_its_oxygens_on_Si": 0.65, "share_of_its_oxygens_on_Hf": 0.65}}, "Si_O_Si_bridges": 38, "oxygens_on_one_Si": 21, "O_O_bonds": 0}, "structure_from_the_learned_potentials": {"cell_angstrom": [10.5, 10.5, 29.0], "elements": "Si O O Si Si Si Si O O Si Si O Si O O O O O O Si O O Si O O O O Si O Si O Si O O O O O O Si O O O Si O Si O Si Si O Si O Si Si O O Si O O O O O O O Si O Si O O O O O O O O O O Hf O O O O O O Hf Hf O Hf Hf Hf Hf O Hf O O Hf Hf Hf O O O O O O Hf Hf O O O O O O O Hf O O Hf O O O O O Hf O Hf O O O O O O O Hf O Hf O Hf Hf O O O Hf O Hf Hf O O Li Li Li Li Li Li Li O O Li Li O Li O Li Li", "tags": "111001111100101010001101100110101000101010111000011100101001101101110101111211211211111112111211211121221121112122111221211122121221121121112211111111111111111111", "positions_angstrom": [[9.93, 2.462, 15.212], [1.153, 3.708, 11.868], [3.384, 9.78, 14.397], [3.596, 3.694, 6.766], [5.059, 10.08, 8.586], [10.125, 9.725, 13.811], [1.675, 2.802, 10.59], [4.421, 7.703, 17.608], [0.892, 3.147, 15.488], [2.309, 0.293, 13.694], [6.963, 6.134, 8.353], [6.933, 4.547, 8.644], [0.642, 10.271, 11.117], [4.485, 0.013, 5.375], [8.628, 10.041, 14.418], [4.47, 0.942, 7.89], [2.165, 5.098, 16.523], [0.477, 1.61, 8.033], [4.698, 9.013, 7.438], [1.615, 8.083, 7.225], [4.606, 7.363, 11.421], [10.346, 6.25, 9.45], [4.222, 6.594, 6.719], [1.077, 8.623, 10.6], [8.22, 3.537, 10.948], [10.227, 4.294, 7.375], [6.672, 10.283, 8.752], [6.259, 7.296, 11.132], [6.41, 2.802, 16.277], [5.058, 1.201, 6.372], [9.436, 2.247, 13.736], [3.952, 9.093, 5.974], [9.958, 10.305, 9.83], [4.401, 7.62, 5.438], [2.312, 8.982, 6.016], [0.42, 6.954, 7.152], [4.229, 4.615, 10.977], [8.428, 6.353, 7.651], [4.363, 3.433, 9.882], [5.656, 6.439, 7.461], [2.823, 1.832, 13.855], [4.059, 3.789, 8.313], [6.217, 3.24, 14.675], [3.232, 2.378, 10.487], [7.316, 3.281, 9.66], [4.502, 2.638, 5.922], [7.608, 0.792, 7.853], [0.862, 3.185, 7.85], [8.03, 2.126, 8.725], [8.008, 9.554, 15.903], [0.836, 0.077, 14.435], [0.366, 7.153, 10.687], [9.959, 5.845, 7.891], [2.048, 3.235, 6.75], [9.913, 10.085, 12.243], [10.395, 0.1, 8.287], [6.848, 7.137, 9.626], [1.39, 3.783, 9.277], [3.802, 5.15, 6.117], [4.376, 9.7, 9.955], [6.864, 8.511, 15.518], [8.996, 0.065, 7.424], [9.576, 7.238, 11.699], [1.36, 5.159, 12.548], [0.916, 9.347, 8.025], [9.644, 6.925, 13.31], [5.811, 2.716, 10.062], [7.161, 4.504, 14.37], [6.688, 1.162, 6.537], [1.557, 6.295, 11.417], [2.917, 7.122, 7.634], [6.821, 8.681, 11.745], [4.057, 0.011, 19.715], [1.414, 3.553, 18.917], [2.128, 0.067, 16.952], [6.78, 0.274, 23.625], [6.759, 6.312, 15.402], [10.043, 6.035, 16.361], [8.71, 6.05, 21.984], [6.522, 4.457, 18.953], [2.644, 5.171, 13.526], [9.974, 4.01, 21.243], [6.533, 5.898, 11.923], [8.199, 2.117, 17.555], [0.335, 4.408, 17.235], [6.62, 8.451, 19.412], [2.857, 3.588, 15.141], [5.884, 6.505, 18.602], [0.103, 2.36, 19.998], [5.308, 5.85, 22.494], [8.823, 6.822, 19.684], [5.603, 2.346, 20.706], [4.798, 10.43, 17.098], [3.621, 9.442, 22.452], [2.654, 6.721, 18.204], [10.424, 5.913, 20.716], [7.647, 7.628, 21.278], [4.104, 2.681, 19.348], [5.499, 5.346, 16.703], [3.716, 2.708, 16.605], [6.693, 4.852, 23.468], [0.044, 5.555, 13.443], [0.413, 7.551, 21.748], [5.54, 9.893, 22.434], [5.143, 3.627, 17.769], [0.557, 6.088, 18.664], [7.454, 2.717, 21.535], [6.098, 6.305, 20.689], [3.958, 5.257, 18.827], [2.928, 7.772, 19.86], [2.032, 2.513, 21.369], [9.357, 0.991, 18.813], [2.785, 0.585, 21.197], [6.106, 7.921, 22.604], [9.071, 3.486, 16.188], [9.465, 7.277, 17.777], [5.248, 6.785, 14.229], [6.426, 0.306, 20.817], [4.666, 4.137, 21.471], [9.365, 9.025, 16.663], [3.554, 6.582, 22.996], [2.906, 4.04, 20.374], [7.542, 6.732, 17.37], [5.795, 10.221, 18.824], [8.589, 9.308, 21.896], [9.933, 0.842, 21.34], [1.93, 7.892, 16.727], [8.945, 2.437, 23.574], [8.221, 6.867, 13.969], [1.881, 5.676, 20.962], [4.501, 1.328, 22.021], [0.321, 10.451, 17.688], [9.834, 1.218, 16.317], [8.222, 0.966, 22.455], [9.364, 3.511, 18.663], [10.282, 9.458, 20.758], [8.347, 4.093, 22.669], [6.436, 1.804, 18.739], [1.296, 0.731, 19.416], [7.397, 0.25, 16.808], [2.504, 7.709, 21.752], [1.499, 9.64, 21.5], [3.433, 9.207, 16.332], [4.628, 5.685, 12.673], [4.731, 3.841, 14.131], [10.476, 8.817, 18.877], [8.155, 4.618, 19.549], [8.271, 9.401, 10.688], [4.984, 9.402, 11.61], [9.702, 2.705, 11.881], [1.183, 6.652, 15.507], [6.911, 8.332, 13.587], [5.76, 0.946, 15.847], [0.019, 8.142, 13.989], [6.274, 1.816, 13.918], [7.946, 1.18, 13.491], [7.761, 4.628, 12.442], [0.799, 1.475, 10.837], [3.205, 1.229, 18.056], [2.022, 10.293, 12.158], [3.226, 8.259, 10.295], [4.546, 2.155, 12.968]]}, "structure_after_r2SCAN": {"cell_angstrom": [10.5, 10.5, 29.0], "elements": "Si O O Si Si Si Si O O Si Si O Si O O O O O O Si O O Si O O O O Si O Si O Si O O O O O O Si O O O Si O Si O Si Si O Si O Si Si O O Si O O O O O O O Si O Si O O O O O O O O O O Hf O O O O O O Hf Hf O Hf Hf Hf Hf O Hf O O Hf Hf Hf O O O O O O Hf Hf O O O O O O O Hf O O Hf O O O O O Hf O Hf O O O O O O O Hf O Hf O Hf Hf O O O Hf O Hf Hf O O Li Li Li Li Li Li Li O O Li Li O Li O Li Li", "tags": "111001111100101010001101100110101000101010111000011100101001101101110101111211211211111112111211211121221121112122111221211122121221121121112211111111111111111111", "positions_angstrom": [[9.921, 2.437, 15.103], [1.16, 3.699, 11.847], [3.395, 9.754, 14.291], [3.596, 3.694, 6.766], [5.059, 10.08, 8.586], [10.12, 9.714, 13.753], [1.686, 2.79, 10.575], [4.42, 7.657, 17.483], [0.881, 3.129, 15.362], [2.313, 0.272, 13.615], [6.963, 6.134, 8.353], [6.933, 4.547, 8.644], [0.635, 10.267, 11.08], [4.485, 0.013, 5.375], [8.614, 10.024, 14.336], [4.47, 0.942, 7.89], [2.159, 5.076, 16.409], [0.477, 1.61, 8.033], [4.698, 9.013, 7.438], [1.615, 8.083, 7.225], [4.596, 7.388, 11.391], [10.343, 6.23, 9.44], [4.222, 6.594, 6.719], [1.072, 8.622, 10.545], [8.232, 3.548, 10.922], [10.227, 4.294, 7.375], [6.672, 10.283, 8.752], [6.246, 7.309, 11.101], [6.398, 2.763, 16.143], [5.058, 1.201, 6.372], [9.423, 2.214, 13.632], [3.952, 9.093, 5.974], [9.944, 10.308, 9.813], [4.401, 7.62, 5.438], [2.312, 8.982, 6.016], [0.42, 6.954, 7.152], [4.219, 4.627, 10.937], [8.428, 6.353, 7.651], [4.366, 3.43, 9.873], [5.656, 6.439, 7.461], [2.818, 1.81, 13.752], [4.059, 3.789, 8.313], [6.209, 3.22, 14.554], [3.243, 2.368, 10.476], [7.314, 3.284, 9.65], [4.502, 2.638, 5.922], [7.608, 0.792, 7.853], [0.862, 3.185, 7.85], [8.03, 2.126, 8.725], [8.003, 9.531, 15.816], [0.843, 0.064, 14.358], [0.367, 7.159, 10.65], [9.959, 5.845, 7.891], [2.048, 3.235, 6.75], [9.904, 10.069, 12.189], [10.395, 0.1, 8.287], [6.843, 7.159, 9.599], [1.39, 3.783, 9.277], [3.802, 5.15, 6.117], [4.375, 9.708, 9.952], [6.858, 8.484, 15.449], [8.996, 0.065, 7.424], [9.574, 7.252, 11.645], [1.358, 5.165, 12.491], [0.916, 9.347, 8.025], [9.634, 6.922, 13.249], [5.814, 2.712, 10.055], [7.144, 4.494, 14.263], [6.688, 1.162, 6.537], [1.563, 6.299, 11.365], [2.917, 7.122, 7.634], [6.815, 8.692, 11.713], [4.063, -0.023, 19.582], [1.411, 3.515, 18.788], [2.139, 0.023, 16.834], [6.774, 0.225, 23.493], [6.757, 6.285, 15.322], [10.04, 6.007, 16.241], [8.704, 6.001, 21.853], [6.535, 4.404, 18.814], [2.634, 5.191, 13.473], [9.968, 3.961, 21.112], [6.509, 5.902, 11.871], [8.196, 2.103, 17.447], [0.323, 4.378, 17.115], [6.614, 8.403, 19.29], [2.854, 3.56, 15.048], [5.873, 6.467, 18.488], [0.103, 2.319, 19.882], [5.302, 5.801, 22.363], [8.826, 6.792, 19.56], [5.596, 2.305, 20.577], [4.804, 10.403, 16.969], [3.615, 9.392, 22.321], [2.652, 6.672, 18.058], [10.419, 5.866, 20.592], [7.641, 7.579, 21.147], [4.096, 2.64, 19.223], [5.486, 5.305, 16.586], [3.703, 2.669, 16.491], [6.687, 4.802, 23.337], [0.032, 5.551, 13.367], [0.407, 7.502, 21.617], [5.534, 9.844, 22.303], [5.139, 3.586, 17.65], [0.557, 6.054, 18.537], [7.448, 2.668, 21.404], [6.103, 6.246, 20.559], [3.953, 5.206, 18.692], [2.948, 7.701, 19.737], [2.026, 2.464, 21.238], [9.366, 0.958, 18.688], [2.779, 0.536, 21.066], [6.1, 7.872, 22.473], [9.054, 3.464, 16.064], [9.47, 7.25, 17.659], [5.233, 6.794, 14.177], [6.42, 0.257, 20.686], [4.66, 4.088, 21.34], [9.359, 8.995, 16.559], [3.548, 6.533, 22.865], [2.9, 3.995, 20.251], [7.539, 6.696, 17.268], [5.8, 10.184, 18.693], [8.583, 9.258, 21.764], [9.927, 0.793, 21.208], [1.924, 7.861, 16.601], [8.939, 2.388, 23.442], [8.207, 6.851, 13.884], [1.875, 5.627, 20.831], [4.495, 1.279, 21.89], [0.332, 10.415, 17.572], [9.832, 1.199, 16.209], [8.216, 0.917, 22.324], [9.365, 3.483, 18.546], [10.278, 9.409, 20.635], [8.341, 4.044, 22.538], [6.431, 1.766, 18.612], [1.303, 0.694, 19.288], [7.399, 0.232, 16.71], [2.498, 7.66, 21.621], [1.493, 9.591, 21.369], [3.445, 9.174, 16.219], [4.603, 5.708, 12.628], [4.722, 3.824, 14.034], [10.497, 8.779, 18.753], [8.159, 4.592, 19.429], [8.282, 9.408, 10.691], [4.995, 9.425, 11.618], [9.705, 2.707, 11.82], [1.183, 6.618, 15.396], [6.919, 8.323, 13.535], [5.772, 0.914, 15.726], [0.013, 8.132, 13.934], [6.264, 1.806, 13.772], [7.934, 1.151, 13.364], [7.765, 4.652, 12.39], [0.798, 1.471, 10.809], [3.213, 1.2, 17.921], [2.021, 10.267, 12.085], [3.201, 8.313, 10.359], [4.523, 2.155, 12.868]]}, "run_times": ["melt and quench of 2 cells with the learned potential PET-MAD, 64 runs (162 atoms): 2,382 to 5,534 s each on 4 vCPUs (AMD EPYC, Intel Xeon).", "r²SCAN relaxation, 125 runs (162 atoms): 84 to 815 s each on 16 vCPUs (AMD EPYC, Intel Xeon).", "HSE06 single point, 4 runs (162 atoms): 413 to 590 s each on 16 vCPUs (AMD EPYC)."]}